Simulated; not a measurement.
{"formula": "ZnO", "crystal": "ZnO", "space_group": "P6_3mc", "property": "how much a point defect lowers the lattice thermal conductivity", "of": {"defect": "B between the atoms", "charge": 3, "unpaired_electrons": 0, "masses_amu": {"B": 10.8}, "1e20_per_cm3_as_percent_of_the_atoms": 0.12}, "series": ["Defects between the atoms in ZnO, at a charge of +3, as scatterers of heat", "B between the atoms in ZnO, at each charge, as a scatterer of heat", "B between the atoms in different crystals, at a charge of +3, as a scatterer of heat"], "method": {"programs": "VASP 6.6.1 for the forces, phono3py 4.13 for three-phonon scattering and the Boltzmann equation, FourPhonon 1.3 for four-phonon scattering, and our own scripts for the sum over the three lowest branches, isotope scattering (by Tamura's formula), relaxations, force constants and T-matrix", "steps": ["The defect's spin and starting structure were taken from a separate search of ours in VASP, among several structures.", "It was relaxed in r²SCAN in supercells of 72 and 192 sites, and from r²SCAN's structure in HSE06 and in PBEsol in 72, each at that method's own lattice constants, in a uniform background charge. Since one k-point can distort a defect in the small supercell, r²SCAN relaxed it there with 3 symmetric ones, and the force that one alone then leaves was taken out of the other two methods' relaxations. Its distances and stretching constants are given for the large supercell in r²SCAN, and for the small one in the other two.", "In each of those, force constants were calculated for the guest and its first neighbours, and for any far-moved or spin-bearing atoms and their neighbours, by moves of ±0.02 Å, with symmetry used for equivalent atoms. In r²SCAN's small supercell that was done for the nearest 26 atoms, out to about the second neighbours, and every method takes the outer ones' part from there. HSE06 and PBEsol take the change from the small supercell to the large one from r²SCAN. Further out, to about 9 Å, the change in the force constants comes from the defect's strain and the pure crystal's third-order constants.", "Each phonon's rate of scattering is the T-matrix's, which holds to all orders for one defect in an endless crystal (after Mingo and others, 2010). It's averaged over the defect's orientations, multiplied by the concentration, and added to the phonon's other rates. A rate that is given for a frequency is a weighted mean over the phonons within about 12% of it, each scaled to it as the fourth power (or within about 20% and as the square, for the pure crystal's). So near a sharp resonance it can be far from the rate at that very frequency. Mass and bonds interfere, so their separate parts don't add up to the whole. A resonance here is a frequency at which one scattering channel's phase shift rises through an odd multiple of π/2, where that channel scatters as strongly as it can. It may be sharp or very broad, and is counted only if the shift goes on by at least 0.1π before it falls back. The shifts are found with the crystal's spectrum smoothed over about 0.2% of its highest frequency, so a resonance that needs a sharper feature of that spectrum, such as a flat band's edge, isn't counted. In 200 tests on coarser grids of frequencies and wavevectors, 96% gave the same result within 3%. In the others the lowest resonance moved by up to 60%, or was found on only one grid.", "The pure crystal was relaxed in each method, at 0 K and with no thermal expansion. HSE06's was relaxed in r²SCAN with the hybrid's change in the forces and stress added, as found in a supercell of 72 atoms.", "Its harmonic force constants come from moving each atom by ±0.02 Å, in r²SCAN in a supercell of 192 atoms. HSE06's and PBEsol's are those, plus the method's own difference from r²SCAN in 72 atoms. Each supercell has one k-point, away from Γ, and a cutoff of 420 eV. The dipoles' long-range part has VASP's Born charges in PBEsol, and the electronic permittivity in r²SCAN from our DFT code. It's multiplied by 1.09 in HSE06 and 0.88 in PBEsol, as fitted to their distant force constants.", "Its third- and fourth-order constants were fitted to the forces in small, randomly shaken supercells, in r²SCAN and in PBEsol. HSE06 has no fit of its own. It takes r²SCAN's, with the third order multiplied by 0.94, the ratio of the two methods' cubic forces in one shaken supercell.", "The conductivity is the lattice's alone, with three-phonon, four-phonon and natural isotope scattering, and is a mean over directions unless one is named. Relaxation times were summed over a mesh of 10,625 wavevectors, except in the three lowest branches, which our own script summed over 6,000 distinct ones that crowd towards Γ. There the three- and four-phonon rates are interpolated, with the three-phonon ones near Γ calculated on meshes two and four times as fine. For longer waves than were calculated, both are taken to fall as the square of the frequency. What the full solution of the Boltzmann equation adds to the relaxation times' result was taken from a mesh of 2,025 wavevectors, and the tunnelling between branches was added."], "known_error": "This method missed our pass mark against measurements at 300 K. For 11 impurities that give few free carriers, r²SCAN's added thermal resistivity is typically off by a factor of 1.6, either way, where the mark was 1.5. The worst three are off by 2.5 to 3, and the conductivity itself typically by 22%. Of 21 pairs of their samples that differ clearly, 15 are in the right order. A twelfth impurity gave no result. No oxide or interstitial is in that check. It's much worse for dopants that give free carriers. For five in Si, 3C-SiC and GaN, the measured added resistivity is typically four times r²SCAN's, and can be far more, probably because the carriers' own scattering is left out. So these values aren't those of a crystal with that many free carriers. The change in the force constants is cut off beyond the nearest atoms, in every method alike. Against r²SCAN's own forces for a frozen sound wave, on ten dopants, that put the bonds' part of the scattering off by about 10% in the middle of the acoustic band, and by a typical factor of 1.5 (2.7 at worst) at the lowest frequencies tested, either way. Against published calculations of 12 defects, r²SCAN's added resistivity is within 40% for nine. For three shallow dopants it's about two to four times smaller than theirs, which we haven't explained."}, "results": {"r²SCAN": {"no_result": "Set in the endless crystal, the defect's force constants in r²SCAN leave one distortion unstable, though the supercell showed no clear instability. So it lies too near an instability for harmonic scattering rates."}, "HSE06": {"mean_conductivity_at_300_K_without_free_carriers_W_per_m_K": {"pure": 51.5, "1e17 per cm³": 51.3, "1e18 per cm³": 49.2, "1e19 per cm³": 38.3, "1e20 per cm³": 17.5, "1e21 per cm³": 5.34}, "defects_per_cm3_that_lower_it_by": {"a tenth": 2.6e+18, "half": 4e+19}, "with_1e20_defects_per_cm3": {"fall_at_300_K_percent": 66, "added_thermal_resistivity_at_300_K_m_K_per_kW": 38, "conductivity_at_300_K_with_part_of_the_scattering_W_per_m_K": {"the change of the bonds alone, as if the guest had no mass": 17.5}, "other_conductivities_W_per_m_K": {"across c, at 300 K": {"pure": 50.4, "with_defects": 17.3}, "along c, at 300 K": {"pure": 53.7, "with_defects": 18.0}, "at 200 K": {"pure": 88.8, "with_defects": 22.2}, "at 400 K": {"pure": 35.4, "with_defects": 14.6}, "at 600 K": {"pure": 21.1, "with_defects": 10.9}, "with boundaries that limit free paths to 20 nm, at 300 K": {"pure": 11.0, "with_defects": 7.17}, "with boundaries that limit free paths to 100 nm, at 300 K": {"pure": 22.6, "with_defects": 10.6}, "with boundaries that limit free paths to 1000 nm, at 300 K": {"pure": 39.1, "with_defects": 13.5}}, "below_which_half_of_the_heat_is_carried_by_relaxation_times_at_300_K": {"frequency_THz": {"pure": 2.3}, "free_path_nm": {"pure": 140}}, "mean_scattering_rates_of_phonons_at_300_K_per_ns": {"1.5 THz": {"in_the_pure_crystal": 11}, "2 THz": {"by_the_defects": 110, "by_their_bonds_alone": 110, "in_the_pure_crystal": 18}, "3 THz": {"by_the_defects": 140, "by_their_bonds_alone": 140, "in_the_pure_crystal": 66}, "4 THz": {"by_the_defects": 150, "by_their_bonds_alone": 150, "in_the_pure_crystal": 130}}}, "lowest_resonance": {"frequency_THz": 1.0}, "the_guest's_neighbours": [{"to": "1 O", "distance_Å": 1.38, "stretching_constant_eV_per_Å2": 24.6}, {"to": "2 O", "distance_Å": 1.39, "stretching_constant_eV_per_Å2": 22.6}, {"to": "1 Zn", "distance_Å": 2.27, "stretching_constant_eV_per_Å2": 5.4}, {"to": "1 Zn", "distance_Å": 2.49, "stretching_constant_eV_per_Å2": 4.5}, {"to": "1 Zn", "distance_Å": 2.62, "stretching_constant_eV_per_Å2": 3.6}], "principal_stiffnesses_against_moving_that_atom_alone_eV_per_Å2": {"B": [17.0, 43.1, 50.2]}}, "PBEsol": {"no_result": "Set in the endless crystal, the defect's force constants in PBEsol leave one distortion unstable, though the supercell showed no clear instability. So it lies too near an instability for harmonic scattering rates."}}, "structure": {"host": {"cell_in_Å": {"r²SCAN": {"a": 3.241, "c": 5.22}, "HSE06": {"a": 3.255, "c": 5.244}, "PBEsol": {"a": 3.236, "c": 5.225}}, "sites_in_r²SCAN": [["Zn", "2b", 0.3333, 0.6667, -0.0003], ["O", "2b", 0.3333, 0.6667, 0.3793]], "starting_structure": "a measured one from the Crystallography Open Database"}, "the_guest's_place_in_r²SCAN_as_fractions_of_the_cell": [0.264, 0.408, 0.74], "nearby_atoms_in_r²SCAN_in_Å_from_the_guest_with_x_along_a_and_y_in_the_plane_of_a_and_b": [["B", 0.0, 0.0, 0.0], ["O", 1.17, -0.18, 0.69], ["O", -0.06, 0.51, -1.31], ["O", -1.25, -0.24, 0.6], ["Zn", -0.4, 1.2, 1.9], ["Zn", -1.98, -0.3, -1.49], ["Zn", 1.64, -0.31, -1.98], ["O", -0.22, 2.7, 0.8], ["Zn", -0.18, 2.67, -1.17], ["Zn", 1.42, -2.13, 1.41], ["Zn", -1.75, -2.13, 1.4], ["O", -0.17, -3.04, 0.71], ["O", 1.44, -2.19, -1.96], ["Zn", -0.18, -3.07, -1.27], ["Zn", 3.0, 0.76, 1.34], ["O", -1.8, -2.14, -1.9]]}, "notes": {"on all the methods": ["These values are for this defect alone, spread at random, with no clusters or precipitates. The higher concentrations may be far more than the crystal can dissolve.", "A charged defect comes with free carriers or with other defects that balance its charge, and their own scattering is left out, as is any heat that carriers conduct. For a shallow dopant, the free carriers can scatter more than the dopant does.", "The charge's pull on the ions is included only within the supercell. In 16 tests in r²SCAN, carrying it on to 11 Å by Coulomb's law typically raised the added resistivity by about 10% (from −4 to +21%), so it's probably a little low here, unless other charges screen that pull. The rates at the lowest frequencies typically rose by half, and at most nearly threefold, while some others fell. In 56 more tests it moved the lowest resonance by over 10% in about a tenth, and at most by a factor of two.", "Spin–orbit coupling is left out.", "In HSE06, the added resistivity at 1e20 per cm³ changes by 4.6% without the finest mesh of wavevectors, by relaxation times, and by 0.78% if the second neighbours' own force constants come from the strain alone.", "The pure crystal's own force constants and scattering rates were calculated once beforehand, in 715 core-hours, which the runs below leave out.", "VASP prints its BRMIX warning once in a charged cell's first, rough run, since that starts from neutral atoms' density. That one is harmless."], "on HSE06": ["An atom beside the defect is held so loosely that it would move by 0.24 Å (root mean square) along its softest direction at 300 K, against 0.09 Å in the pure crystal. Harmonic force constants describe that poorly, so these values are rough."]}, "run_times": ["r²SCAN relaxation in VASP, 8 runs (73 to 193 atoms): 679 to 3,348 s each on 32 vCPUs (AMD EPYC, Intel Xeon).", "r²SCAN relaxation in VASP (73 atoms): 189 s on 16 vCPUs (AMD EPYC).", "r²SCAN force constants in VASP, 7 runs (73 atoms): 1,642 to 3,645 s each on 16 vCPUs (AMD EPYC, Intel Xeon).", "the change in the force constants, and the supercell's stability, 8 runs: 1 to 2 s each on 4 vCPUs (AMD EPYC, Intel Xeon).", "r²SCAN force constants in VASP, 21 runs (193 atoms): 2,556 to 8,476 s each on 32 vCPUs (AMD EPYC, Intel Xeon).", "the T-matrix, and the Boltzmann equation in phono3py, with no result, 2 runs: 20 to 24 s each on 16 vCPUs (AMD EPYC, Intel Xeon).", "HSE06 relaxation in VASP, 2 runs (73 atoms): 635 to 1,547 s each on 32 vCPUs (AMD EPYC, Intel Xeon).", "HSE06 force constants in VASP, 21 runs (73 atoms): 1,380 to 2,857 s each on 32 vCPUs (AMD EPYC, Intel Xeon).", "the T-matrix, and the Boltzmann equation in phono3py: 346 s on 16 vCPUs (AMD EPYC).", "the scattering's phase shifts, for any resonances: 80 s on 16 vCPUs (Intel Xeon).", "PBEsol relaxation in VASP (73 atoms): 441 s on 16 vCPUs (AMD EPYC).", "PBEsol force constants in VASP, 3 runs (73 atoms): 418 to 4,324 s each on 16 vCPUs (AMD EPYC)."]}